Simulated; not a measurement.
{"series": "on amorphous InGaZnO₄ with 6.9 OH per nm²: HfCp(NMe₂)₃ loses one NMe₂ after another, the first as it arrives from the gas", "what_changes": "the number of ligands already lost", "about": "These values are gathered from the members' own records, and the series may have further members that aren't given here. A pair of members is compared in the methods that have both. The methods disagree on it if two put it in opposite orders, each by more than any stated margin, and it's otherwise too close to tell if one is within that margin. Signs are counted likewise. A percentage is null where the mean size is within the margin. Agreement between methods doesn't show that they're right.", "quantities": [{"quantity": "the reaction energy, in eV", "methods_and_checks": ["Plane-wave PAW DFT on slabs in VASP 6.6.1, with no zero-point terms. A learned potential proposed the structures, r²SCAN+rVV10 converged them, and any other method is a single point on those. This sort of step missed our check against measurements. Against 4 measured apparent activation energies, of silanes with silica's OH and of water with Al–CH₃, with zero-point terms added, r²SCAN+rVV10 was off by 0.27 eV on average (31% of their mean size), and too low in 2. On the same structures the error was 0.26 eV (30%) in HSE06-D3(BJ), 0.28 eV (33%) in rev-vdW-DF2, 0.48 eV (56%) in RPBE. Of 5 differences over 0.3 eV between those cases, r²SCAN+rVV10 had the right sign in 3, and was off by 0.45 eV (55%) on average. One reference was measured in supercritical CO₂, and one is our slope through two measured rates. No barrier of a metal precursor, or on a nitride, was checked. As a rough test of energies, one molecule's ligand exchanges in r²SCAN+rVV10 released this share of a whole cycle's measured heat, which includes the film's condensation: 72% for Al₂O₃. These checks, and any counts of repeated searches, are from calculations in our DFT code, another code. On our DFT code's structures for 81 cases, VASP's barriers and energies differed from that code's by a mean 0.016 eV in r²SCAN+rVV10 (1.4% of their mean size), by 0.009 eV or less in HSE06-D3(BJ) and RPBE (under 1%), and by 0.031 eV in rev-vdW-DF2 (3%). In the 38 quickest of 64 cases that were repeated whole, r²SCAN+rVV10's values differed by a median 0.013 eV (1%). But three of those searches ended with another path or site, and had values up to fourfold, or 1.5 eV, apart. RPBE has no dispersion term, so can put a state that dispersion binds, as it does a large adsorbed molecule, far too high. The methods' agreement is therefore also counted without it."], "members": [{"member": "0", "note": "Its own record lists a doubt. It lies at whichever site of one amorphous patch its own search chose, so a difference from another member can be that of their sites.", "r²SCAN+rVV10": -2.56, "HSE06-D3(BJ)": -2.48, "rev-vdW-DF2": -2.25, "RPBE": -0.75}, {"member": "1", "note": "Its own record lists a doubt. Its step draws two distant sites together, and its energies may be far lower at a closer pair. It lies at whichever site of one amorphous patch its own search chose, so a difference from another member can be that of their sites.", "r²SCAN+rVV10": 0.89, "HSE06-D3(BJ)": 0.92, "rev-vdW-DF2": 0.82, "RPBE": 0.13}], "agreement": {"margin": 0.03, "all methods but RPBE": {"on_each_member's_sign": {"agree": 2, "disagree": 0}, "on_each_pair's_order": {"agree": 1, "disagree": 0}}, "all methods": {"on_each_member's_sign": {"agree": 2, "disagree": 0}, "on_each_pair's_order": {"agree": 1, "disagree": 0}}, "HSE06-D3(BJ) against r²SCAN+rVV10": {"on_each_member's_sign": {"agree": 2, "disagree": 0}, "on_each_pair's_order": {"agree": 1, "disagree": 0}, "mean_difference": 0.055, "mean_absolute_difference_as_percent_of_the_mean_size": 3.2, "mean_absolute_difference_in_changes_between_members_as_percent_of_their_mean_size": 1.4}, "rev-vdW-DF2 against r²SCAN+rVV10": {"on_each_member's_sign": {"agree": 2, "disagree": 0}, "on_each_pair's_order": {"agree": 1, "disagree": 0}, "mean_difference": 0.12, "mean_absolute_difference_as_percent_of_the_mean_size": 11.0, "mean_absolute_difference_in_changes_between_members_as_percent_of_their_mean_size": 11.0}, "RPBE against r²SCAN+rVV10": {"on_each_member's_sign": {"agree": 2, "disagree": 0}, "on_each_pair's_order": {"agree": 1, "disagree": 0}, "mean_difference": 0.525, "mean_absolute_difference_as_percent_of_the_mean_size": 74.5, "mean_absolute_difference_in_changes_between_members_as_percent_of_their_mean_size": 74.5}}}]}